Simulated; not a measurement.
{"material": "GaSe on PdSe₂", "family": "stacked monolayers of unlike semiconductors", "design": {"first": "PdSe2", "second": "GaSe"}, "what": "The band offsets of one monolayer on another. The barrier for an electron is the second sheet's conduction edge less the first's, and for a hole the first's valence edge less the second's. Where a sheet's two faces are of different elements, the one named last faces the other sheet. A polar sheet's free structure may be given either way up. No sheet's stability was tested. Structures are Cartesian, in Å.", "method": "The programs are VASP 6.6.1 (our patched build r9) and our DFT code, both without spin polarisation. Each free sheet is relaxed in r²SCAN+rVV10 in VASP, within its structure type, after a rough relaxation in PBEsol. Its band edges against the vacuum are from HSE06 in VASP, plus a shift by spin–orbit coupling. Its r²SCAN edges, which are given for comparison, are also VASP's, without the coupling. For PdSe₂, the spin–orbit shift is from r²SCAN in VASP. For GaSe, the spin–orbit shift is from r²SCAN in VASP. A slightly strained common cell gives the spacing, the binding and the dipole that joining makes, which is added to the offsets. The stack is relaxed in r²SCAN+rVV10 in VASP, with no dipole correction, and then in our DFT code, with a dipole correction, to forces of 0.03 eV/Å. Its binding and dipole are from single points in r²SCAN+rVV10 in our DFT code, with a dipole correction and without spin–orbit coupling. The common cell stands for a twisted or incommensurate stack, on which the spacing and binding depend. The sheets' mixing of states and screening of each other are left out, as are excitons, and an alloy is one ordered cell. The check against measurements used only VASP, with spin–orbit shifts from r²SCAN, so the steps in our DFT code are untested against measurement.", "check_against_measurements": {"summary": "No barrier for electrons was scored against a measurement in this family. Five between dichalcogenides of Mo, W or Pt were missed by 0.07 eV on average (Baranowski 2017, Li 2021, Catanzaro 2023, Zhao 2024, Zhang 2025). The one that was found for another sheet, from MoS₂ into BN, is converted from two measurements for holes that disagree (Xing 2020, Huberich 2026), and the calculation is 1.3 eV under their mean. The barrier for holes failed its check, mostly through doubtful measurements that it missed by up to 2.8 eV, as from WSe₂ into SnS₂ (Zribi 2019). It was 0.4 to 0.5 eV too small into BN from three dichalcogenides (Ulstrup 2019, Sushko 2020, Magorrian 2022), and 0.4 too large from MoSe₂ into PbI₂ (Xiao 2020). From WS₂ into GaS it is 0.97 eV, against 0.58 for stoichiometric GaS and 0.92 for a sulphur-poor film (Lu 2021). The least change below is a guess from those misses. No binding energy was checked.", "properties": {"barrier for electrons": {"bar": "unchecked", "least_change_taken_as_resolved": "0.6 eV"}}, "failed": {"barrier for holes": "an error in a change of 1.12 eV, against a bar of 0.35 and 1.07 for predicting no change, mostly through three doubtful measurements among nine"}}, "caution": "Some of these results are doubtful; see the notes after them.", "first": {"name": "PdSe2", "formula": "PdSe2", "structure_type": "pentagons, like PdSe₂", "edges_against_the_facing_vacuum_eV": {"r2SCAN": {"valence": -5.602, "conduction": -3.962}, "HSE06": {"valence": -6.01, "conduction": -3.734}, "HSE06_with_spin_orbit_shift": {"valence": -6.001, "conduction": -3.749}}, "edges_in_this_cell's_zone": ["0.42 Å⁻¹ from Γ", "0.58 Å⁻¹ from Γ"], "gap_eV": 2.252, "least_direct_gap_eV": 2.351, "vacuum_rise_from_far_to_facing_side_eV": 0.0, "before_relaxing": {"symbols": ["Pd", "Pd", "Se", "Se", "Se", "Se"], "cell": [[5.7498, 0.0, 0.0], [0.0, 5.8793, 0.0], [0.0, 0.0, 15.3986]], "positions": [[0.0, 0.0, 7.6993], [2.8749, 2.93965, 7.6993], [2.242422, -0.67612, 7.0], [-2.242422, 0.67612, 8.3986], [0.632478, 2.26353, 7.0], [-0.632478, -2.26353, 8.3986]]}, "relaxed": {"symbols": ["Pd", "Pd", "Se", "Se", "Se", "Se"], "cell": [[5.646176, 0.0, 0.0], [0.0, 5.847984, 0.0], [0.0, 0.0, 15.520992]], "positions": [[0.0, 0.0, 7.760496], [2.823088, 2.923992, 7.760496], [2.21653, 5.15414, 7.0], [3.429645, 0.693845, 8.520992], [0.606557, 2.230148, 7.0], [5.039618, 3.617837, 8.520992]]}}, "second": {"name": "GaSe", "formula": "GaSe", "structure_type": "like GaSe, with pairs of bonded cations", "edges_against_the_facing_vacuum_eV": {"r2SCAN": {"valence": -6.069, "conduction": -3.491}, "HSE06": {"valence": -6.356, "conduction": -3.353}, "HSE06_with_spin_orbit_shift": {"valence": -6.333, "conduction": -3.35}}, "edges_in_this_cell's_zone": ["0.28 Å⁻¹ from Γ", "Γ"], "gap_eV": 2.983, "least_direct_gap_eV": 3.05, "vacuum_rise_from_far_to_facing_side_eV": 0.0, "before_relaxing": {"symbols": ["Se", "Ga", "Ga", "Se"], "cell": [[3.7268, 0.0, 0.0], [-1.8634, 3.227503, 0.0], [0.0, 0.0, 18.655148]], "positions": [[0.0, 2.151669, 7.0], [0.0, 0.0, 8.107574], [0.0, 0.0, 10.547574], [0.0, 2.151669, 11.655148]]}, "relaxed": {"symbols": ["Se", "Ga", "Ga", "Se"], "cell": [[3.751026, 0.0, 0.0], [-1.875513, 3.248484, 0.0], [0.0, 0.0, 18.760122]], "positions": [[-0.0, 2.165656, 7.0], [-0.0, 0.0, 8.164081], [-0.0, 0.0, 10.596041], [-0.0, 2.165656, 11.760122]]}}, "alignment": "type I, with both carriers lowest in PdSe₂", "barriers_from_first_into_second_eV": {"electron": 0.287, "hole": 0.444}, "stack": {"principal_strains": [[0.0112, -0.0185], [0.0196, -0.0108]], "spacing_A": 3.285, "rigid_binding_meV_per_A2": 13.81, "rise_of_second_sheet_by_the_dipole_eV": -0.112, "before_relaxing": {"symbols": ["Pd", "Pd", "Se", "Se", "Se", "Se", "Pd", "Pd", "Se", "Se", "Se", "Se", "Pd", "Pd", "Se", "Se", "Se", "Se", "Pd", "Pd", "Se", "Se", "Se", "Se", "Pd", "Pd", "Se", "Se", "Se", "Se", "Pd", "Pd", "Se", "Se", "Se", "Se", "Se", "Ga", "Ga", "Se", "Se", "Ga", "Ga", "Se", "Se", "Ga", "Ga", "Se", "Se", "Ga", "Ga", "Se", "Se", "Ga", "Ga", "Se", "Se", "Ga", "Ga", "Se", "Se", "Ga", "Ga", "Se", "Se", "Ga", "Ga", "Se", "Se", "Ga", "Ga", "Se", "Se", "Ga", "Ga", "Se", "Se", "Ga", "Ga", "Se", "Se", "Ga", "Ga", "Se", "Se", "Ga", "Ga", "Se", "Se", "Ga", "Ga", "Se", "Se", "Ga", "Ga", "Se", "Se", "Ga", "Ga", "Se"], "cell": [[12.990715, 0.0, 0.0], [-6.060414, 15.135874, 0.0], [0.0, 0.0, 23.557114]], "positions": [[-0.720107, 12.613228, 7.760496], [0.794996, 8.82926, 7.760496], [3.07971, 8.409247, 7.0], [-1.489716, 9.249274, 8.520992], [1.068267, 11.109204, 7.0], [0.521727, 6.549316, 8.520992], [4.6202, 10.090583, 7.760496], [6.135304, 6.306614, 7.760496], [8.420017, 5.886601, 7.0], [3.850592, 6.726628, 8.520992], [6.408575, 8.586558, 7.0], [5.862034, 4.026671, 8.520992], [-3.030207, 7.567937, 7.760496], [-1.515104, 3.783969, 7.760496], [0.76961, 3.363955, 7.0], [9.190899, 4.203982, 8.520992], [-1.241833, 6.063913, 7.0], [11.202341, 1.504025, 8.520992], [2.3101, 5.045291, 7.760496], [3.825204, 1.261323, 7.760496], [6.109917, 0.84131, 7.0], [1.540491, 1.681336, 8.520992], [4.098475, 3.541267, 7.0], [-2.50848, 14.117253, 8.520992], [7.650407, 2.522646, 7.760496], [3.105096, 13.874551, 7.760496], [5.38981, 13.454538, 7.0], [0.820384, 14.294565, 8.520992], [9.438782, 1.018621, 7.0], [2.831827, 11.594608, 8.520992], [0.0, 0.0, 7.760496], [-4.545311, 11.351906, 7.760496], [-2.260597, 10.931892, 7.0], [6.160692, 11.771919, 8.520992], [-4.27204, 13.63185, 7.0], [8.172134, 9.071962, 8.520992], [9.079212, 3.953969, 16.557114], [10.216139, 5.845953, 15.393033], [10.216139, 5.845953, 12.961073], [9.079212, 3.953969, 11.796992], [8.970476, 0.17, 16.557114], [10.107404, 2.061984, 15.393033], [10.107404, 2.061984, 12.961073], [8.970476, 0.17, 11.796992], [5.994637, 9.629921, 16.557114], [7.131564, 11.521906, 15.393033], [7.131564, 11.521906, 12.961073], [5.994637, 9.629921, 11.796992], [5.885901, 5.845953, 16.557114], [7.022829, 7.737937, 15.393033], [7.022829, 7.737937, 12.961073], [5.885901, 5.845953, 11.796992], [5.777166, 2.061984, 16.557114], [6.914093, 3.953969, 15.393033], [6.914093, 3.953969, 12.961073], [5.777166, 2.061984, 11.796992], [-0.391985, 13.41389, 16.557114], [6.805357, 0.17, 15.393033], [6.805357, 0.17, 12.961073], [-0.391985, 13.41389, 11.796992], [2.801326, 11.521906, 16.557114], [3.938254, 13.41389, 15.393033], [3.938254, 13.41389, 12.961073], [2.801326, 11.521906, 11.796992], [2.69259, 7.737937, 16.557114], [3.829518, 9.629921, 15.393033], [3.829518, 9.629921, 12.961073], [2.69259, 7.737937, 11.796992], [2.583855, 3.953969, 16.557114], [3.720782, 5.845953, 15.393033], [3.720782, 5.845953, 12.961073], [2.583855, 3.953969, 11.796992], [2.475119, 0.17, 16.557114], [3.612046, 2.061984, 15.393033], [3.612046, 2.061984, 12.961073], [2.475119, 0.17, 11.796992], [-0.50072, 9.629921, 16.557114], [0.636207, 11.521906, 15.393033], [0.636207, 11.521906, 12.961073], [-0.50072, 9.629921, 11.796992], [-0.609456, 5.845953, 16.557114], [0.527471, 7.737937, 15.393033], [0.527471, 7.737937, 12.961073], [-0.609456, 5.845953, 11.796992], [12.272523, 2.061984, 16.557114], [0.418736, 3.953969, 15.393033], [0.418736, 3.953969, 12.961073], [12.272523, 2.061984, 11.796992], [6.103373, 13.41389, 16.557114], [0.31, 0.17, 15.393033], [0.31, 0.17, 12.961073], [6.103373, 13.41389, 11.796992], [-3.694031, 11.521906, 16.557114], [-2.557104, 13.41389, 15.393033], [-2.557104, 13.41389, 12.961073], [-3.694031, 11.521906, 11.796992], [9.187948, 7.737937, 16.557114], [-2.665839, 9.629921, 15.393033], [-2.665839, 9.629921, 12.961073], [9.187948, 7.737937, 11.796992]]}, "relaxed": {"symbols": ["Pd", "Pd", "Se", "Se", "Se", "Se", "Pd", "Pd", "Se", "Se", "Se", "Se", "Pd", "Pd", "Se", "Se", "Se", "Se", "Pd", "Pd", "Se", "Se", "Se", "Se", "Pd", "Pd", "Se", "Se", "Se", "Se", "Pd", "Pd", "Se", "Se", "Se", "Se", "Se", "Ga", "Ga", "Se", "Se", "Ga", "Ga", "Se", "Se", "Ga", "Ga", "Se", "Se", "Ga", "Ga", "Se", "Se", "Ga", "Ga", "Se", "Se", "Ga", "Ga", "Se", "Se", "Ga", "Ga", "Se", "Se", "Ga", "Ga", "Se", "Se", "Ga", "Ga", "Se", "Se", "Ga", "Ga", "Se", "Se", "Ga", "Ga", "Se", "Se", "Ga", "Ga", "Se", "Se", "Ga", "Ga", "Se", "Se", "Ga", "Ga", "Se", "Se", "Ga", "Ga", "Se", "Se", "Ga", "Ga", "Se"], "cell": [[12.990715, 0.0, 0.0], [-6.060414, 15.135874, 0.0], [0.0, 0.0, 23.69956]], "positions": [[-0.774094, 12.620128, 7.822648], [0.742576, 8.870588, 7.721635], [3.003455, 8.400053, 6.924045], [-1.535868, 9.292844, 8.513991], [0.980454, 11.165054, 6.910018], [0.49802, 6.619277, 8.591628], [4.558329, 10.090104, 7.720084], [6.100046, 6.338452, 7.729984], [8.370833, 5.874439, 6.944141], [3.848719, 6.818074, 8.51944], [6.364384, 8.629338, 6.933224], [5.826976, 4.091005, 8.633402], [-3.072381, 7.5743, 7.760312], [11.421523, 3.810399, 8.003908], [0.709474, 3.320972, 7.299537], [9.120023, 4.326959, 8.614782], [-1.272442, 6.051954, 7.090511], [11.100259, 1.527042, 8.823823], [2.266995, 5.070285, 7.93453], [3.777221, 1.263085, 8.052258], [6.025651, 0.867084, 7.177608], [1.522598, 1.718874, 8.894154], [4.008662, 3.529933, 7.198166], [-2.512431, 14.065106, 8.744771], [7.594025, 2.55986, 7.934098], [3.057612, 13.890105, 7.892872], [5.357286, 13.508347, 7.201541], [0.788494, 14.29642, 8.637355], [9.399574, 1.075525, 7.202885], [2.741227, 11.545597, 8.4737], [-0.061037, 0.033679, 8.122259], [8.375843, 11.370004, 7.894419], [-2.372184, 10.969724, 7.02476], [6.082432, 11.735107, 8.640532], [-4.352482, 13.708189, 7.270026], [8.10631, 9.031321, 8.517731], [9.096069, 3.94699, 16.650855], [10.240122, 5.826706, 15.523046], [10.242065, 5.823272, 13.097496], [9.119992, 3.921486, 11.981584], [8.991363, 0.159141, 16.689116], [10.135558, 2.022834, 15.537125], [10.135342, 2.006935, 13.109348], [9.007, 0.163058, 11.904708], [6.040649, 9.629468, 16.637434], [7.158977, 11.504166, 15.471213], [7.157344, 11.508591, 13.028904], [6.017331, 9.629571, 11.878887], [5.922485, 5.855233, 16.62787], [7.058382, 7.725943, 15.471795], [7.062855, 7.728239, 13.034579], [5.927028, 5.850353, 11.894731], [5.808768, 2.057145, 16.651158], [6.927327, 3.929529, 15.490238], [6.915479, 3.919725, 13.057087], [5.806652, 2.040655, 11.883322], [-0.366728, 13.415764, 16.651417], [6.83673, 0.149172, 15.498565], [6.836345, 0.146915, 13.060704], [-0.360211, 13.392476, 11.931348], [2.842546, 11.512675, 16.656518], [3.970773, 13.404109, 15.524188], [3.978214, 13.416723, 13.093846], [2.849215, 11.53222, 11.97175], [2.729189, 7.729466, 16.657046], [3.863371, 9.60032, 15.5048], [3.866232, 9.599198, 13.07536], [2.704083, 7.745598, 11.915875], [2.635385, 3.958186, 16.662703], [3.747981, 5.829536, 15.483205], [3.747075, 5.831255, 13.044697], [2.616122, 3.963834, 11.883415], [2.522037, 0.170953, 16.644092], [3.643711, 2.053156, 15.490801], [3.644154, 2.0612, 13.054614], [2.493049, 0.173669, 11.948909], [-0.481956, 9.624029, 16.655588], [0.663359, 11.499426, 15.523805], [0.667561, 11.495885, 13.099331], [-0.443802, 9.624396, 11.93383], [-0.579765, 5.8385, 16.677492], [0.550303, 7.710227, 15.519818], [0.54861, 7.706132, 13.090977], [-0.588923, 5.828235, 11.944435], [-0.680211, 2.064782, 16.682814], [0.458728, 3.936644, 15.525928], [0.468689, 3.943369, 13.09412], [-0.679374, 2.072513, 11.968205], [6.145914, 13.397709, 16.665847], [0.334148, 0.151879, 15.531772], [0.331405, 0.153902, 13.106736], [6.136939, 13.446335, 11.914578], [-3.667514, 11.515052, 16.638006], [-2.534732, 13.386222, 15.490753], [-2.541208, 13.374059, 13.057237], [-3.663302, 11.51449, 11.861497], [9.216059, 7.746783, 16.648315], [-2.64255, 9.611179, 15.478178], [-2.640284, 9.610117, 13.038598], [9.240743, 7.715735, 11.89034]]}}, "notes_on_the_results": {"warnings": ["One barrier is too near zero for this method to settle the type of alignment.", "In this cell PdSe₂ ripples by 0.4 Å from crest to trough, in r²SCAN+rVV10. The spacing is between the faces' mean heights, and the binding is against the sheets held in that shape."]}, "run_times": ["relaxation in r²SCAN+rVV10, in our DFT code (100 atoms): 153 s on 16 vCPUs (AMD EPYC).", "single point in r²SCAN+rVV10, in our DFT code, 3 runs (36 to 100 atoms): 20 to 61 s each on 16 vCPUs (AMD EPYC)."]}